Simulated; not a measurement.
{"formula": "Nb3W(PO4)6", "space_group": "R3", "property": "refractive index and optical absorption", "method": {"name": "r²SCAN+U by independent particles, moved to HSE06's gap, without excitons, local fields, phonons or spin–orbit coupling", "program": "dft", "known_error": "We have no test on magnets, and in our tests on 54 other crystals with direct gaps over 1.2 eV, it missed the refractive index measured below the gap by 3% on average."}, "notes": ["In a magnet one shift for all transitions is crude, and those within an ion's own shell, which colour many such crystals, are missing. If p, d or f levels of W form a band edge, spin–orbit coupling mixes them, which can brighten a weak or forbidden transition, though not one that parity forbids.", "Spin–orbit coupling, which is left out, may change the gap and this spectrum.", "The onsets share the error of HSE06's gap. In our one test on a magnet of a 4d or 5d metal HSE06's gap was about 2 eV wider than the measured one, and in 44 magnetic insulators of 3d metals it missed by 0.7 eV on average.", "Coordinates of k are in the reciprocal axes of the conventional cell.", "The remaining notes are on the crystal's structure and ground state.", "The gap in r²SCAN+U may be too narrow, but a U on Mo or W can also open a gap in a crystal that is really a metal.", "The magnetic orders were compared without spin–orbit coupling, which is strong on W, and can change which is lowest.", "r²SCAN+U can choose the wrong magnetic order, or give one to a crystal that really has none."], "caution": "Some of these results are doubtful; see the notes after them.", "structure": {"cell": {"a": 8.7, "c": 22.316}, "sites": [["Nb", "3a", 0, 0, 0], ["Nb", "3a", 0, 0, 0.2163], ["Nb", "3a", 0, 0, 0.4987], ["W", "3a", 0, 0, 0.7154], ["P", "9b", 0.0042, 0.7209, 0.1075], ["P", "9b", 0.0515, 0.3829, 0.2754], ["O", "9b", -0.0011, 0.1879, 0.2634], ["O", "9b", 0.0205, 0.1943, 0.5519], ["O", "9b", 0.0485, 0.8456, 0.053], ["O", "9b", 0.056, 0.836, 0.7689], ["O", "9b", 0.1706, 0.446, 0.3289], ["O", "9b", 0.1504, 0.6621, 0.8307], ["O", "9b", 0.175, 0.4578, 0.6187], ["O", "9b", 0.1615, 0.6866, 0.1153]], "relaxed_in": "r²SCAN+U (U = 3 eV on W)", "starting_structure": "a calculated one from the Materials Project"}, "values": {"refractive_index_at_long_wavelengths": 2.05, "electronic_permittivity": 4.19, "refractive_index_at_589_nm": 1.87, "refractive_index_at_589_nm_by_polarisation": {"across c": 1.88, "along c": 1.85}, "birefringence_at_long_wavelengths": 0.011, "birefringence_at_589_nm": 0.029, "abbe_number": null, "onset_of_direct_absorption_at_1_per_μm_eV": 0.8, "onset_above_band_gap_eV": 0.06, "onset_of_direct_absorption_at_10_per_μm_eV": 3.61, "direct_absorption_at_589_nm_per_μm": 0, "efficiency_of_an_ideal_solar_cell_0.5_μm_thick_by_direct_absorption_percent": 11.5}, "ground_state": {"method": "r²SCAN+U", "program": "dft", "energy_above_hull_meV_per_atom": 0, "magnetic_order": "ferromagnetic", "kind_of_order_is_decided_in_this_method": false}, "notes_on_the_results": {"notes": ["Every transition is moved down by 0.19 eV, which makes the least direct gap 0.74 eV, as in HSE06. That is also its band gap, to within 0.02 eV.", "The transition across r²SCAN+U's least direct gap, at a point near k = (0, 0, 1.33), is forbidden or nearly so: its Kane energy 2|p|²/m is under 0.01 eV. No transition at that point up to 3.0 eV higher has a mean Kane energy of 1 eV.", "Up to 8 eV, the mean ε₂, smoothed, has peaks of 2.2 at 1.1 eV and 4.3 at 4.3 eV.", "The mean index rises by 0.1517 from 656 to 486 nm, for an Abbe number of 5.7, which doesn't count, since the crystal absorbs at or near those wavelengths.", "Sunlight (AM1.5G) offers 58.8 mA/cm² above the band gap of 0.73 eV, of which a film 500 nm thick on a mirror, with no reflection at its front, absorbs 28.8. With only the radiative loss of a perfect absorber with that gap, a film's efficiency would be 11.5%.", "Where absorption is strong near so narrow a direct gap, a small error in that gap changes the index greatly, even at long wavelengths. So the index, the permittivity and any birefringence may be far off.", "HSE06 can hold up moments and open a false gap in a compound of a 4d or 5d metal that is really a metal, as many ruthenates and molybdates are.", "The remaining notes are on the crystal's structure and ground state.", "The magnetic order is undecided, since the lowest states are too close to rank with confidence. The spins lie 8.7 Å or more apart and hardly couple, so they would be paramagnetic at all but the lowest temperatures."]}, "run_times": {"this_property": ["HSE06 single point with band energies (34 atoms, 16 k-points, bands at 4 k-points, spin-polarised): 2.1 min on 16 vCPUs (AMD EPYC).", "PBEsol+U single point (34 atoms, 9 k-points, spin-polarised): 22 s on 4 vCPUs (Intel Xeon 6975P-C).", "HSE06 single point (34 atoms, 16 k-points, spin-polarised): 1.7 min on 16 vCPUs (AMD EPYC).", "r²SCAN+U single point with independent-particle optics, 2 runs (34 atoms, 98 k-points, spin-polarised): 80 s (1 k-point for the optics, 64 empty bands) and 34 min (124 empty bands) on 16 vCPUs.", "Together these used 10 vCPU-hours."]}}